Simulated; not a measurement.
{"series": "Ions by the loss of O from MoO2Brₙ, in the gas", "what_changes": "the number of Br ligands, n", "about": "These values are gathered from the members' own records, and the series may have further members that aren't given here. A pair of members is compared in the methods that have both. The methods disagree on it if two put it in opposite orders, each by more than any stated margin, and it's otherwise too close to tell if one is within that margin. Signs are counted likewise. A percentage is null where the mean size is within the margin. Agreement between methods doesn't show that they're right.", "quantities": [{"quantity": "the threshold at 0 K of dissociative attachment, with the electron on what is lost, in eV", "methods_and_checks": ["A threshold is the least energy that an electron has to bring for the parts at rest, with no barrier or resonance calculated, and a negative one means that the step gives out energy. Single points in PySCF, in a triple-zeta basis with diffuse functions (quadruple zeta for CCSD(T)), on ωB97X-D3(BJ) structures, with a shared spin–orbit shift and, unless the value is vertical, zero-point energy. A member may never have been made. Each ion has the lowest form that any start reached. Other isomers weren't searched for, and may lie lower. Thresholds of attachment aren't checked against measurements."], "members": [{"member": "e⁻ + MoO2 → MoO + O⁻", "note": "CCSD(T) is unsure, since its triples move it by 0.61 eV for this value.", "ωB97M-V": 4.78, "PBE0-D3(BJ)": 4.79, "r²SCAN-D4": 5.06, "B2GP-PLYP-D3(BJ)": 5.27, "CCSD(T)": 5.08}, {"member": "e⁻ + MoO2Br → MoOBr + O⁻", "note": "ωB97M-V is 0.36 eV from CCSD(T) for this value, so the main value is unsure. CCSD(T) is unsure, since its triples move it by 0.62 eV for this value.", "ωB97M-V": 4.57, "PBE0-D3(BJ)": 4.65, "r²SCAN-D4": 4.98, "B2GP-PLYP-D3(BJ)": 5.13, "CCSD(T)": 4.94}, {"member": "e⁻ + MoO2Br2 → MoOBr2 + O⁻", "note": "ωB97M-V is 0.51 eV from CCSD(T) for this value, so the main value is unsure. CCSD(T) is unsure, since its triples move it by 0.70 eV for this value.", "ωB97M-V": 4.24, "PBE0-D3(BJ)": 4.46, "r²SCAN-D4": 4.89, "B2GP-PLYP-D3(BJ)": 5.04, "CCSD(T)": 4.75}], "agreement": {"margin": 0.05, "all methods": {"on_each_member's_sign": {"agree": 3, "disagree": 0}, "on_each_pair's_order": {"agree": 3, "disagree": 0}}, "PBE0-D3(BJ) against ωB97M-V": {"on_each_member's_sign": {"agree": 3, "disagree": 0}, "on_each_pair's_order": {"agree": 3, "disagree": 0}, "mean_difference": 0.103, "mean_absolute_difference_as_percent_of_the_mean_size": 2.3, "mean_absolute_difference_in_changes_between_members_as_percent_of_their_mean_size": 38.9}, "r²SCAN-D4 against ωB97M-V": {"on_each_member's_sign": {"agree": 3, "disagree": 0}, "on_each_pair's_order": {"agree": 3, "disagree": 0}, "mean_difference": 0.447, "mean_absolute_difference_as_percent_of_the_mean_size": 9.9, "mean_absolute_difference_in_changes_between_members_as_percent_of_their_mean_size": 68.5}, "B2GP-PLYP-D3(BJ) against ωB97M-V": {"on_each_member's_sign": {"agree": 3, "disagree": 0}, "on_each_pair's_order": {"agree": 3, "disagree": 0}, "mean_difference": 0.617, "mean_absolute_difference_as_percent_of_the_mean_size": 13.6, "mean_absolute_difference_in_changes_between_members_as_percent_of_their_mean_size": 57.4}, "CCSD(T) against ωB97M-V": {"on_each_member's_sign": {"agree": 3, "disagree": 0}, "on_each_pair's_order": {"agree": 3, "disagree": 0}, "mean_difference": 0.393, "mean_absolute_difference_as_percent_of_the_mean_size": 8.7, "mean_absolute_difference_in_changes_between_members_as_percent_of_their_mean_size": 38.9}}}, {"quantity": "the threshold at 0 K of dissociative ionisation, in eV", "methods_and_checks": ["A threshold is the least energy that an electron has to bring for the parts at rest, with no barrier or resonance calculated, and a negative one means that the step gives out energy. Single points in PySCF, in a triple-zeta basis with diffuse functions (quadruple zeta for CCSD(T)), on ωB97X-D3(BJ) structures, with a shared spin–orbit shift and, unless the value is vertical, zero-point energy. A member may never have been made. Each ion has the lowest form that any start reached. Other isomers weren't searched for, and may lie lower. The check that follows covers only the members that are marked as within it. On 16 measured thresholds of dissociative ionisation (of halomethanes, three hydrides and three carbonyls), ωB97M-V is off by a mean of 0.25 eV (2.1%), which passes the limit of 3% that was set beforehand, as do its trends."], "members": [{"member": "e⁻ + MoO2 → MoO⁺ + O + 2 e⁻", "note": "The methods disagree on the spin of MoO⁺: the doublet is lower in ωB97M-V, by up to 0.10 eV. The relaxed MoO⁺ is taken as the quartet in every method. CCSD(T) is unsure, since its triples move it by 0.70 eV for this value.", "ωB97M-V": 13.79, "PBE0-D3(BJ)": 13.79, "r²SCAN-D4": 14.23, "B2GP-PLYP-D3(BJ)": 14.04, "CCSD(T)": 13.89}, {"member": "e⁻ + MoO2Br → MoOBr⁺ + O + 2 e⁻", "note": "CCSD(T) is unsure, since its triples move it by 0.64 eV for this value.", "ωB97M-V": 14.21, "PBE0-D3(BJ)": 14.23, "r²SCAN-D4": 14.7, "B2GP-PLYP-D3(BJ)": 14.58, "CCSD(T)": 14.56}, {"member": "e⁻ + MoO2Br2 → MoOBr2⁺ + O + 2 e⁻", "ωB97M-V": 14.85, "PBE0-D3(BJ)": 14.79, "r²SCAN-D4": 15.1, "B2GP-PLYP-D3(BJ)": 15.13, "CCSD(T)": 15.1}], "agreement": {"margin": 0.05, "all methods": {"on_each_member's_sign": {"agree": 3, "disagree": 0}, "on_each_pair's_order": {"agree": 3, "disagree": 0}}, "PBE0-D3(BJ) against ωB97M-V": {"on_each_member's_sign": {"agree": 3, "disagree": 0}, "on_each_pair's_order": {"agree": 3, "disagree": 0}, "mean_difference": -0.0133, "mean_absolute_difference_as_percent_of_the_mean_size": 0.2, "mean_absolute_difference_in_changes_between_members_as_percent_of_their_mean_size": 7.5}, "r²SCAN-D4 against ωB97M-V": {"on_each_member's_sign": {"agree": 3, "disagree": 0}, "on_each_pair's_order": {"agree": 3, "disagree": 0}, "mean_difference": 0.393, "mean_absolute_difference_as_percent_of_the_mean_size": 2.8, "mean_absolute_difference_in_changes_between_members_as_percent_of_their_mean_size": 22.6}, "B2GP-PLYP-D3(BJ) against ωB97M-V": {"on_each_member's_sign": {"agree": 3, "disagree": 0}, "on_each_pair's_order": {"agree": 3, "disagree": 0}, "mean_difference": 0.3, "mean_absolute_difference_as_percent_of_the_mean_size": 2.1, "mean_absolute_difference_in_changes_between_members_as_percent_of_their_mean_size": 11.3}, "CCSD(T) against ωB97M-V": {"on_each_member's_sign": {"agree": 3, "disagree": 0}, "on_each_pair's_order": {"agree": 3, "disagree": 0}, "mean_difference": 0.233, "mean_absolute_difference_as_percent_of_the_mean_size": 1.6, "mean_absolute_difference_in_changes_between_members_as_percent_of_their_mean_size": 23.6}}}, {"quantity": "the threshold at 0 K of dissociative attachment, with the electron on what remains, in eV", "methods_and_checks": ["A threshold is the least energy that an electron has to bring for the parts at rest, with no barrier or resonance calculated, and a negative one means that the step gives out energy. Single points in PySCF, in a triple-zeta basis with diffuse functions (quadruple zeta for CCSD(T)), on ωB97X-D3(BJ) structures, with a shared spin–orbit shift and, unless the value is vertical, zero-point energy. A member may never have been made. Each ion has the lowest form that any start reached. Other isomers weren't searched for, and may lie lower. Thresholds of attachment aren't checked against measurements."], "members": [{"member": "e⁻ + MoO2 → MoO⁻ + O", "note": "The methods disagree on the spin of MoO⁻: the sextet is lower in PBE0-D3(BJ) and r²SCAN-D4, by up to 0.23 eV. The relaxed MoO⁻ is taken as the quartet in every method.", "ωB97M-V": 5.07, "PBE0-D3(BJ)": 5.24, "r²SCAN-D4": 5.67, "B2GP-PLYP-D3(BJ)": 5.59, "CCSD(T)": 5.24}, {"member": "e⁻ + MoO2Br → MoOBr⁻ + O", "note": "The methods disagree on the spin of MoOBr⁻: the quintet is lower in PBE0-D3(BJ) and r²SCAN-D4, by up to 0.18 eV. The relaxed MoOBr⁻ is taken as the triplet in every method. CCSD(T) is unsure, since its triples move it by 0.63 eV for this value.", "ωB97M-V": 4.48, "PBE0-D3(BJ)": 4.69, "r²SCAN-D4": 5.17, "B2GP-PLYP-D3(BJ)": 5.01, "CCSD(T)": 4.78}, {"member": "e⁻ + MoO2Br2 → MoOBr2⁻ + O", "note": "ωB97M-V is 0.50 eV from CCSD(T) for this value, so the main value is unsure. CCSD(T) is unsure, since its triples move it by 0.85 eV for this value.", "ωB97M-V": 3.4, "PBE0-D3(BJ)": 3.78, "r²SCAN-D4": 4.41, "B2GP-PLYP-D3(BJ)": 4.28, "CCSD(T)": 3.91}], "agreement": {"margin": 0.05, "all methods": {"on_each_member's_sign": {"agree": 3, "disagree": 0}, "on_each_pair's_order": {"agree": 3, "disagree": 0}}, "PBE0-D3(BJ) against ωB97M-V": {"on_each_member's_sign": {"agree": 3, "disagree": 0}, "on_each_pair's_order": {"agree": 3, "disagree": 0}, "mean_difference": 0.253, "mean_absolute_difference_as_percent_of_the_mean_size": 5.9, "mean_absolute_difference_in_changes_between_members_as_percent_of_their_mean_size": 12.6}, "r²SCAN-D4 against ωB97M-V": {"on_each_member's_sign": {"agree": 3, "disagree": 0}, "on_each_pair's_order": {"agree": 3, "disagree": 0}, "mean_difference": 0.767, "mean_absolute_difference_as_percent_of_the_mean_size": 17.8, "mean_absolute_difference_in_changes_between_members_as_percent_of_their_mean_size": 24.6}, "B2GP-PLYP-D3(BJ) against ωB97M-V": {"on_each_member's_sign": {"agree": 3, "disagree": 0}, "on_each_pair's_order": {"agree": 3, "disagree": 0}, "mean_difference": 0.643, "mean_absolute_difference_as_percent_of_the_mean_size": 14.9, "mean_absolute_difference_in_changes_between_members_as_percent_of_their_mean_size": 21.6}, "CCSD(T) against ωB97M-V": {"on_each_member's_sign": {"agree": 3, "disagree": 0}, "on_each_pair's_order": {"agree": 3, "disagree": 0}, "mean_difference": 0.327, "mean_absolute_difference_as_percent_of_the_mean_size": 7.6, "mean_absolute_difference_in_changes_between_members_as_percent_of_their_mean_size": 20.4}}}]}